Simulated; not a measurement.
{"formula": "C3H6Cl4CuN2O", "space_group": "P2_1/c", "property": "band gap and magnetic moments under pressure", "method": {"name": "r²SCAN+rVV10, from cells of slightly less and more volume with the shape and atoms relaxed, at 0 K", "program": "dft", "known_error": "In our tests of r²SCAN on nine mostly stiff crystals without moments, the gap's dE/d ln V was on average 1.0 eV from the measured one and its dE/dP 7 meV per GPa, though a soft crystal's error per GPa can be many times that, and those tests say nothing of a magnet's slopes."}, "notes": ["Its molecules, chains or layers are only weakly bound to one another, so the modulus, and any slope per GPa, is rough.", "The remaining notes are on the crystal's structure and ground state.", "r²SCAN binds monovalent Cu in oxides too weakly against divalent Cu and the metal, by about 0.1 eV for each Cu atom in our test against measurement. So it makes Cu₂O unstable against CuO and Cu, though the real one is stable. r²SCAN binds monovalent Cu in halides too weakly against divalent Cu and the metal, by 0.3 to 0.5 eV for each Cu atom in our tests against measurement. So it makes the real CuCl, CuBr and CuI unstable, and halides with less Cu too stable.", "Without a U, the gap in r²SCAN+rVV10 of a compound with moments on an open d shell can be several times too narrow.", "r²SCAN+rVV10 can choose the wrong magnetic order, or give one to a crystal that really has none."], "structure": {"cell": {"a": 8.972, "b": 13.696, "c": 7.177, "beta": 98.07}, "sites": [["Cu", "4e", 0.0863, 0.239, 0.3242], ["C", "4e", 0.3024, 0.5557, 0.171], ["C", "4e", 0.4194, 0.6139, 0.1414], ["C", "4e", 0.4867, 0.5239, 0.7326], ["O", "4e", 0.0952, 0.1131, 0.8506], ["N", "4e", 0.3637, 0.0295, 0.7498], ["N", "4e", 0.4508, 0.0629, 0.2979], ["H", "4e", 0.0095, 0.081, 0.7773], ["H", "4e", 0.0902, 0.097, 0.9832], ["H", "4e", 0.1826, 0.5674, 0.1451], ["H", "4e", 0.3025, 0.0881, 0.7834], ["H", "4e", 0.3422, 0.0858, 0.3014], ["H", "4e", 0.4231, 0.6859, 0.0829], ["Cl", "4e", 0.0979, 0.0727, 0.2829], ["Cl", "4e", 0.1038, 0.741, 0.916], ["Cl", "4e", 0.2969, 0.2404, 0.5417], ["Cl", "4e", 0.364, 0.6098, 0.643]], "relaxed_in": "r²SCAN+rVV10", "starting_structure": "a measured one from the Crystallography Open Database"}, "values": {"gap_slope_with_pressure_meV_per_GPa": -88.2, "gap_slope_with_log_volume_eV": 1.56, "least_direct_gap_slope_with_log_volume_eV": 1.59, "log_moment_slope_with_log_volume": 0.06, "hydrostatic_bulk_modulus_GPa": 17.6}, "ground_state": {"method": "r²SCAN+rVV10", "program": "dft", "energy_above_hull_meV_per_atom": 147, "band_gap_eV": 1.13, "magnetic_order": "antiferromagnetic"}, "notes_on_the_results": {"notes": ["With 2% less and more volume (steps of 0.02 in ln V), and the shape and atoms relaxed, in the same magnetic order, the pressure changes by +0.38 and −0.33 GPa, which is a bulk modulus of 17.6 GPa. Each 1% of volume changes a by 0.17%, b by 0.39% and c by 0.47%, and the angles too.", "The r²SCAN+rVV10 gap changes by −30 meV when squeezed and by +33 meV when stretched, so dE/d ln V is 1.56 eV and dE/dP is −88.2 meV per GPa.", "The least direct gap changes by −31 meV when squeezed and by +33 meV when stretched, so its dE/d ln V is 1.59 eV and its dE/dP is −90.4 meV per GPa.", "The integral of the spin density's size, which is 0.07 μB per atom, changes by −0.10% when squeezed and by +0.13% when stretched, so d ln m/d ln V is 0.06."]}, "run_times": {"this_property": ["r²SCAN+rVV10 relaxation in a fixed cell, 9 runs (68 atoms, 48 k-points, spin-polarised): from 2.4 min (4 steps) to 16 min (9 steps) on 16 vCPUs, summing to 58 min.", "r²SCAN+rVV10 single point with band energies, 3 runs (68 atoms, 48 k-points, bands at 23 k-points, spin-polarised): 57 s to 2.2 min each on 16 vCPUs, summing to 4.3 min.", "Together these used 17 vCPU-hours."]}}